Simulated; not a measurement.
{"formula": "MgIn8", "space_group": "I4/mmm", "property": "surface energy and work function", "of": {"face": "(3 0 1)", "termination": "MgIn8, with MgIn8 at 2.69 Å beneath it as cut"}, "method": {"name": "r²SCAN on a slab", "program": "dft", "known_error": "In our r²SCAN tests, work functions were 0.2 eV too low on average and up to 0.7 (37 faces of 16 crystals), and five elements' mean surface energies within 21% of measurement; compounds' are untested."}, "notes": ["The surface stress is rough: in our test on one face of a metal, it went from 0.8 to 1.9 N/m with the mesh and the thickness.", "The cut breaks 24.8 In–In (3.25 to 3.35 Å) and 7.1 Mg–In (3.27 Å) bonds per nm², for the two new faces together.", "The slab is bare and stoichiometric. A learned potential (PET-OMat) chose its cut and starting positions, from which r²SCAN relaxed it. A reconstruction may have been missed, and no other thickness was tried."], "caution": "Some of these results are doubtful; see the notes after them.", "structure": {"cell": {"a": 9.894, "c": 4.666}, "sites": [["Mg", "2a", 0, 0, 0], ["In", "8h", 0.3359, 0.3359, 0], ["In", "8i", 0.3305, 0, 0]], "relaxed_in": "r²SCAN", "starting_structure": "a calculated one from the Alexandria database", "slab": {"atoms": 36, "thickness_A": 10.8, "surface_cell": {"a": 9.89, "b": 9.9, "gamma": 60.0}}}, "values": {"surface_energy_J_per_m2": 0.37, "work_function_eV": 3.88, "tensile_surface_stress_averaged_over_directions_N_per_m": 0.4, "outer_atoms_move_out_from_slab_middle_A": {"In": -0.1, "Mg": -0.28}}, "ground_state": {"method": "r²SCAN", "program": "dft", "energy_above_hull_meV_per_atom": 24, "magnetic_order": "none"}, "notes_on_the_results": {"notes": ["The atoms of so soft a crystal can stay where the learned potential left them, with forces under the limit, so the outer atoms' moves are unsure.", "The final run, on a finer mesh than the relaxation's, leaves forces of up to 0.12 eV/Å, so the moves are rough."]}, "run_times": {"this_property": ["The learned potential PET-OMat, first guess at the structure, which DFT may not use (9 atoms): 11 s on 4 vCPUs (Intel Xeon).", "The learned potential PET-OMat, screening and relaxations of candidate slabs, 3 runs (at most 112 atoms): from 32 s (1 face) to 2.5 min (12 faces) on 16 vCPUs (AMD EPYC), summing to 4.1 min.", "r²SCAN relaxation in a fixed cell, 4 runs (cell with vacuum): from 29 s (27 atoms, 32 k-points, 4 steps) to 3.5 min (54 atoms, 16 k-points, 5 steps) on 16 vCPUs (Intel Xeon), summing to 5.7 min.", "r²SCAN single point, 7 runs: from 42 s (9 atoms, 1,440 k-points) to 2.2 min (54 atoms, 36 k-points, cell with vacuum) on 16 vCPUs (Intel Xeon), summing to 8.4 min.", "r²SCAN single point (9 atoms, 900 k-points): 51 s on 4 vCPUs (Intel Xeon).", "Together these used 4.9 vCPU-hours.", "These runs were for 4 cuts of its faces together."]}}